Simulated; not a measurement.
{"formula": "Sr2Mg3Pt2", "space_group": "C2/m", "property": "relaxed structure and formation energy", "method": {"name": "r²SCAN", "program": "our DFT code", "known_error": "On alloys and other crystals with few anions or none in our tests, it missed measured formation enthalpies by 0.05 eV per atom and volumes by 1.5% on average. Its competing phases and elements may have used any of our builds. Put on one zero, their energies agreed within 0.13 meV per atom in nine of ten, but about one magnetic run in fifty ended in another state."}, "notes": ["A learned potential took the relaxation's first steps, and DFT finished it. No distortion of lower symmetry was looked for, except any that an order of spins or orbitals brings, so the crystal may be unstable against one.", "The values with spin–orbit coupling rest on a further run, with no atom moved. All the others leave it out. In our tests on six compounds, our DFT code and VASP differed by 0.01 eV per atom on average in the coupling's effect on the formation energy.", "The hull is built from a list of measured and predicted phases of these elements, in the same method. Most of those were relaxed by a learned potential and then loosely by DFT, which in a few left the potential's cell as it was.", "In our tests the cohesive energies of 22 transition metals missed by 0.4 eV per atom on average, and a compound carries its elements' errors in proportion.", "The states at the Fermi level are averaged over about 0.1 eV.", "A label such as Mg1 counts that element's sites, in the structure's order.", "The formation energy is relative to fcc Sr (ferromagnetic in r²SCAN, unlike the real metal; the moments lower that metal by about 8 meV per Sr atom), hcp Mg and fcc Pt.", "Our list of phases has no other structure of this formula, so none was compared."], "values": {"formation_energy_eV_per_atom": -0.683, "energy_above_hull_meV_per_atom": 27, "cohesive_energy_eV_per_atom": 3.55, "band_gap_eV": 0.0, "states_at_fermi_level_per_eV_per_atom": 0.45, "unenhanced_sommerfeld_coefficient_mJ_per_K2_per_mol_of_atoms": 1.06, "density_g_per_cm3": 6.18, "volume_Å3_per_atom": 24.51, "magnetic_order": "none", "formation_energy_with_spin_orbit_eV_per_atom": -0.656, "band_gap_with_spin_orbit_eV": 0.0, "states_at_fermi_level_with_spin_orbit_per_eV_per_atom": 0.46, "dimensions_of_bonding": 3, "is_polar": false, "nearest_neighbours_Å": {"Mg–Pt": 2.74, "Sr–Pt": 3.19}, "neighbours": {"Sr": "4 Pt (1 at 3.19, 2 at 3.24 and 1 at 3.39 Å), 8 Mg at 3.45 to 3.65 Å and 2 Sr at 3.87 Å", "Mg1": "4 Pt at 2.77 Å, 2 Mg at 3.07 Å and 6 Sr (4 at 3.52 and 2 at 3.63 Å) [distorted icosahedron]", "Mg2": "3 Pt (2 at 2.74 and 1 at 2.77 Å), 3 Mg (2 at 2.97 and 1 at 3.07 Å) and 5 Sr (1 at 3.45, 2 at 3.54 and 2 at 3.65 Å)", "Pt": "5 Mg (2 at 2.74 and 3 at 2.77 Å) and 4 Sr (1 at 3.19, 2 at 3.24 and 1 at 3.39 Å)"}, "shortest_distances_of_other_pairs_Å": {"Pt–Pt": 3.48}, "lowest_mixture_of_other_formulas": [{"formula": "SrMg2Pt", "space_group": "Cmcm", "share_of_atoms": 0.571, "formation_energy_eV_per_atom": -0.644, "structure_is_by_analogy": true}, {"formula": "SrMgPt", "space_group": "P4/nmm", "share_of_atoms": 0.429, "formation_energy_eV_per_atom": -0.798, "structure_is_from": "OQMD"}], "energy_above_that_mixture_meV_per_atom": 27}, "structure": {"cell": {"a": 11.226, "b": 4.304, "c": 7.883, "beta": 115.72}, "sites": [["Sr", "4i", 0.3584, 0, 0.2164], ["Mg", "2a", 0, 0, 0], ["Mg", "4i", 0.1491, 0, 0.4319], ["Pt", "4i", 0.3586, 0, 0.787]], "relaxed_in": "r²SCAN", "before_relaxation": {"source": "a calculated one from the Alexandria database", "space_group": "C2/m", "cell": {"a": 11.232, "b": 4.332, "c": 7.899, "beta": 115.29}, "sites": [["Sr", "4i", 0.3588, 0, 0.2157], ["Mg", "2a", 0, 0, 0], ["Mg", "4i", 0.1474, 0, 0.4337], ["Pt", "4i", 0.357, 0, 0.786]]}}, "notes_on_the_results": {"notes": ["The relaxed crystal is itself among the listed phases, one from Alexandria.", "No moments survive from a start with parallel spins."]}, "run_times": {"relaxation_and_ground_state": ["The learned potential PET-MAD, first guess at the structure, which DFT may not use (7 atoms): 15 s on 4 vCPUs (Intel Xeon).", "Our DFT code, r²SCAN single point, 3 runs (7 atoms): from 9 s (192 k-points, light settings) to 19 s (192 k-points, spin-polarised, light settings) on 4 vCPUs (AMD EPYC), summing to 46 s.", "Our DFT code, r²SCAN single point (7 atoms, 525 k-points): 8 s on 16 vCPUs (AMD EPYC).", "Our DFT code, r²SCAN relaxation (7 atoms, 240 k-points, 4 steps): 9 s on 16 vCPUs (AMD EPYC).", "Our DFT code, r²SCAN single point with band energies (7 atoms, 288 k-points, bands at 386 k-points): 12 s on 16 vCPUs (AMD EPYC).", "Our DFT code, r²SCAN single point with density of states (7 atoms, 108 k-points, 864-point k-mesh for the density of states): 9 s on 16 vCPUs (AMD EPYC).", "Our DFT code, r²SCAN+SOC single point with density of states (7 atoms, 108 k-points, 864-point k-mesh for the density of states): 17 s on 16 vCPUs (AMD EPYC).", "Together these used 19 vCPU-minutes."]}}